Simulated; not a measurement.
{"formula": "K3NaZr2O6", "space_group": "C2/m", "property": "Bader charges", "method": {"name": "r²SCAN, with Bader's analysis of the density", "program": "our DFT code", "known_error": "In our tests on over 100 crystals, our DFT code's and VASP's mean charges of an element differed by 0.01 e in the median, and by about 0.3 e at most, in perchlorates, where our DFT code's match a calculation with all the electrons."}, "notes": ["A Bader charge is not an oxidation state: in a salt it's usually smaller, and in an alloy it also counts how the atoms share the space.", "Our own script averages the atoms' charges, and gives any maximum of the density on a bond between two like atoms of a non-metal or metalloid to those atoms.", "The remaining notes are on the crystal's structure and ground state.", "The gap in r²SCAN is typically 20 to 30% too narrow, by our tests."], "values": {"mean_charges_e": {"K": 0.82, "Na": 0.86, "Zr": 2.6, "O": -1.42}, "mean_basin_volumes_Å3": {"K": 17.5, "Na": 8.0, "Zr": 10.4, "O": 15.6}}, "structure": {"cell": {"a": 5.728, "b": 9.922, "c": 6.437, "beta": 107.2}, "sites": [["K", "2a", 0, 0, 0], ["K", "4g", 0, 0.3438, 0], ["Na", "2d", 0, 0.5, 0.5], ["Zr", "4h", 0, 0.1671, 0.5], ["O", "4i", 0.1884, 0, 0.6836], ["O", "8j", 0.2495, 0.1879, 0.3126]], "relaxed_in": "r²SCAN", "starting_structure": "a calculated one from the Open Quantum Materials Database"}, "ground_state": {"method": "r²SCAN", "program": "our DFT code", "energy_above_hull_meV_per_atom": 0, "magnetic_order": "none"}, "run_times": {"this_property": ["Our DFT code, r²SCAN single point with Bader charges (12 atoms, 245 k-points): 28 s on 4 vCPUs (Intel Xeon)."]}}